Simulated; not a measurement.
{"formula": "TlBa2Cr2F11", "space_group": "I4/mmm", "property": "effective masses", "method": {"name": "r²SCAN+U without spin–orbit coupling or phonons, as the bare bands' conductivity masses, averaged over each edge's carriers at 300 K", "program": "The DFT code and BoltzTraP2 26.3.1"}, "notes": ["A carrier's mass is the harmonic mean over directions.", "The distance to the next band is the least at one k-point, among the states within 0.1 eV of the edge.", "The moments are held in their order, which a real crystal may have lost at 300 K. Another order, even of nearly the same energy, can halve or double a heavy mass.", "Values are capped at 50 mₑ. A heavier mass is only rough, and the interpolation's noise can make it far too light.", "These masses can depend strongly on the U, and with the same U two codes differed by a quarter in one of our tests. Real carriers in such a crystal may hop as small polarons, which are left out.", "Coordinates of k are in the reciprocal axes of the conventional cell.", "The remaining notes are on the crystal's structure and ground state.", "In our tests on five chlorides and bromides, the gap in r²SCAN with a U was up to 1.5 eV too narrow. We have tested no fluoride, whose gap may be several eV too narrow.", "r²SCAN+U can choose the wrong magnetic order, or give one to a crystal that really has none."], "caution": "Some of these results are doubtful; see the notes after them.", "structure": {"cell": {"a": 5.916, "c": 15.27}, "sites": [["Tl", "2a", 0, 0, 0], ["Ba", "4d", 0, 0.5, 0.25], ["Cr", "4e", 0, 0, 0.376], ["F", "2b", 0, 0, 0.5], ["F", "4e", 0, 0, 0.2513], ["F", "16m", 0.228, 0.228, 0.3682]], "relaxed_in": "r²SCAN+U (U = 1 eV on Cr)", "starting_structure": "a calculated one, made by putting other elements into a structure from the Materials Project or the Crystallography Open Database and relaxing it with the learned potential PET-OMat"}, "values": {"electron_mass_mₑ": 9.1, "electron_masses_by_direction_mₑ": {"in the ab plane": 11, "along c": 6.7}, "electron_density_of_states_mass_mₑ": 7.8, "effective_density_of_conduction_states_at_300_K_per_cm3": 5.5e+20, "conduction_bottom_at": "zone-boundary point k = (0, 0, 1)", "distance_to_the_next_conduction_band_of_its_spin_eV": 0.03, "hole_mass_mₑ": 44, "hole_masses_by_direction_mₑ": {"in the ab plane": 30, "along c": "over 50"}, "hole_density_of_states_mass_mₑ": 22, "effective_density_of_valence_states_at_300_K_per_cm3": 2.6e+21, "valence_top_at": "zone-boundary point k = (0.5, 0.5, 0.5)", "distance_to_the_next_valence_band_of_its_spin_eV": 0.0}, "ground_state": {"method": "r²SCAN+U", "program": "dft", "energy_above_hull_meV_per_atom": 10, "magnetic_order": "antiferromagnetic"}, "notes_on_the_results": {"notes": ["Holes, whose edge lies at the zone-boundary point k = (0.5, 0.5, 0.5): 29.6 mₑ in the ab plane and 690 along c, with a harmonic mean of 43.5. Their density-of-states mass, with all bands and valleys, is 21.8 mₑ. At the edge's own wavevector, the next band of its spin lies 0.12 eV lower. Among the states within 0.1 eV of the edge, that vertical distance falls to zero.", "HSE06 puts the conduction bottom at zone-boundary point k = (0.5, 0.5, 0.5), so the electrons' masses may differ from these."], "on_the_method": {"known_error": "We have no test on magnets or on bands as narrow as its electrons' and holes', whose masses depend strongly on the functional and the U, and whose real carriers often hop as small polarons."}}, "run_times": {"this_property": ["r²SCAN+U single point with band energies, 5 runs (16 atoms, 147 k-points, spin-polarised): from 26 s (bands at 27 k-points) to 2.5 min (bands at 320 k-points) on 16 vCPUs, summing to 5.0 min.", "r²SCAN+U single point with band energies (16 atoms, 147 k-points, bands at 1 k-point, spin-polarised): 39 s on 4 vCPUs (Intel Xeon).", "BoltzTraP2, band interpolation and Boltzmann transport (16 atoms, 10 bands, 105 irreducible k-points): 4 s on 4 vCPUs (AMD EPYC).", "Together these used 83 vCPU-minutes."]}}